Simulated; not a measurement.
{"formula": "Cs3Ca2Br7", "space_group": "I4/mmm", "property": "relaxed structure and formation energy", "method": {"name": "r²SCAN+rVV10", "program": "dft"}, "notes": ["A learned potential took the relaxation's first steps, and DFT finished it. No distortion of lower symmetry was looked for, except any that an order of spins or orbitals brings, so the crystal may be unstable against one.", "The hull is built from a list of measured and predicted phases of these elements, in the same method. Most of those were relaxed by a learned potential and then loosely by DFT, which in a few left the potential's cell as it was.", "A label such as Cs1 counts that element's sites, in the structure's order.", "The formation energy is relative to bcc Cs, fcc Ca and solid Br₂.", "Our list of phases has no other structure of this formula, so none was compared.", "The gap of a halide in r²SCAN+rVV10 is typically 25 to 35% too narrow, by our tests."], "values": {"formation_energy_eV_per_atom": -2.22, "energy_above_hull_meV_per_atom": 3, "cohesive_energy_eV_per_atom": 3.65, "band_gap_eV": 5.03, "gap_is_direct": false, "least_direct_gap_eV": 5.23, "density_g_per_cm3": 3.74, "volume_Å3_per_atom": 38.46, "magnetic_order": "none", "dimensions_of_bonding": 3, "is_polar": false, "nearest_neighbours_Å": {"Ca–Br": 2.82, "Cs–Br": 3.55}, "neighbours": {"Cs1": "12 Br (8 at 3.94 and 4 at 3.99 Å) [CsBr₁₂ cuboctahedron]", "Cs2": "9 Br (1 at 3.55, 4 at 3.78 and 4 at 4.01 Å)", "Ca": "6 Br (4 at 2.82, 1 at 2.84 and 1 at 2.87 Å) [CaBr₆ octahedron]", "Br1": "2 Ca at 2.87 Å (180° apart) and 4 Cs at 3.99 Å", "Br2": "1 Ca at 2.84 Å and 5 Cs (1 at 3.55 and 4 at 4.01 Å)", "Br3": "2 Ca at 2.82 Å (175° apart) and 4 Cs (2 at 3.78 and 2 at 3.94 Å)"}, "lowest_mixture_of_other_formulas": [{"formula": "CsCaBr3", "space_group": "I4/mcm", "share_of_atoms": 0.833, "formation_energy_eV_per_atom": -2.256, "structure_is_by_analogy": true}, {"formula": "CsBr", "space_group": "Pm-3m", "share_of_atoms": 0.167, "formation_energy_eV_per_atom": -2.06, "structure_is_from": "the Materials Project"}], "energy_above_that_mixture_meV_per_atom": 3}, "structure": {"cell": {"a": 5.637, "c": 29.047}, "sites": [["Cs", "2a", 0, 0, 0], ["Cs", "4e", 0, 0, 0.1814], ["Ca", "4e", 0, 0, 0.4012], ["Br", "2b", 0, 0, 0.5], ["Br", "4e", 0, 0, 0.3036], ["Br", "8g", 0, 0.5, 0.0946]], "relaxed_in": "r²SCAN+rVV10", "before_relaxation": {"source": "a calculated one, made by putting other elements into a structure from the Materials Project or the Crystallography Open Database and relaxing it with the learned potential PET-OMat", "space_group": "I4/mmm", "cell": {"a": 5.762, "c": 29.7}, "sites": [["Cs", "2a", 0, 0, 0], ["Cs", "4e", 0, 0, 0.1825], ["Ca", "4e", 0, 0, 0.4016], ["Br", "2b", 0, 0, 0.5], ["Br", "4e", 0, 0, 0.3049], ["Br", "8g", 0, 0.5, 0.0956]]}}, "notes_on_the_results": {"notes": ["Through its 6 Br, Ca shares corners with 5 Ca (Ca–Br–Ca 175 to 180°). That count leaves out Cs.", "The relaxed crystal is itself among the listed phases, one built by analogy with a form of Cs₃Ca₂Cl₇.", "No moments survive from a start with parallel spins.", "The band gap is indirect, from the zone-boundary point k = (0.5, 0.5, 0) to Γ. The least direct gap lies at Γ. Here k is in the reciprocal axes of the conventional cell."], "on_the_method": {"known_error": "On compounds with a large volume per atom in our tests, it missed measured formation enthalpies by 0.06 eV per atom and volumes by 1.7% on average. Its competing phases and elements may have used any of our builds. Put on one zero, their energies agreed within 0.13 meV per atom in nine of ten, but about one magnetic run in fifty ended in another state."}}, "run_times": {"relaxation_and_ground_state": ["The learned potential PET-MAD, first guess at the structure, which DFT may not use (12 atoms): 14 s on 4 vCPUs (AMD EPYC).", "r²SCAN+rVV10 single point (12 atoms, 25 k-points, spin-polarised): 12 s on 4 vCPUs (Intel Xeon Platinum 8375C).", "r²SCAN+rVV10 relaxation, 2 runs (12 atoms): 16 s (25 k-points, 6 steps) and 25 s (100 k-points, 2 steps) on 4 vCPUs (Intel Xeon).", "r²SCAN+rVV10 single point with band energies, 2 runs (12 atoms, 25 k-points): 9 s (bands at 7 k-points) and 15 s (bands at 30 k-points) on 4 vCPUs.", "Together these used 6.1 vCPU-minutes."]}}